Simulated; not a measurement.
{"formula": "AgFeO2", "space_group": "R-3m", "property": "magnetic ground state among collinear orders", "method": {"name": "r²SCAN+U (U = 2.5 eV on Fe)", "program": "dft", "known_error": "On oxides and halides with a U in our tests, it told rightly whether a magnet has a net moment or is an antiferromagnet in 158 of 184, missed measured ordered moments by 0.3 μB on average, and gave an order to 10 of 11 that really have none. Its competing phases and elements may have used one too. Put on one zero, their energies agreed within 0.13 meV per atom in nine of ten, but about one magnetic run in fifty ended in another state."}, "notes": ["The moments are spins alone, and a site's is that within a sphere whose radius is about 0.4 of its atom's shortest bond.", "In our tests on oxides, the gap in r²SCAN with a U missed measured ones by 0.5 eV on average, and was about as often too wide as too narrow."], "caution": "Some of these results are doubtful; see the notes after them.", "structure": {"cell": {"a": 3.043, "c": 18.672}, "sites": [["Ag", "3a", 0, 0, 0], ["Fe", "3b", 0, 0, 0.5], ["O", "6c", 0, 0, 0.1118]], "relaxed_in": "r²SCAN+U (U = 2.5 eV on Fe)", "starting_structure": "a measured one from the Crystallography Open Database"}, "values": {"magnetic_order": "antiferromagnetic", "kind_of_order_is_decided_in_this_method": true, "net_moment_μB_per_formula_unit": 0.0, "site_moments_μB": {"Fe": [4.01, -4.01], "O": [0.27, -0.27, 0.09, -0.09]}, "list_of_orders": [{"order": "the ground state's order (spins opposed in 1/3 of the Fe–Fe pairs at 3.04 Å and 5/6 at 6.48 Å)", "energy_meV_per_magnetic_atom": -10.7}, {"order": "spins opposed in 1/3 of the Fe–Fe pairs at 3.04 Å and 2/3 at 6.48 Å", "energy_meV_per_magnetic_atom": -10.4}, {"order": "spins opposed in 1/3 of the Fe–Fe pairs at 3.04 Å and 1/3 at 6.48 Å", "energy_meV_per_magnetic_atom": -10.4}, {"order": "spins opposed in 1/3 of the Fe–Fe pairs at 3.04 Å and 1/6 at 6.48 Å", "energy_meV_per_magnetic_atom": -10.0}, {"order": "parallel spins", "energy_meV_per_magnetic_atom": 0}]}, "measured": ["The measured magnetic order is antiferromagnetic, an incommensurate elliptical cycloid, by neutron diffraction, at low temperature (Terada, Hamon, 2013).", "A real order can be non-collinear, or repeat over a longer distance than any of the few arrangements that are calculated."], "ground_state": {"method": "r²SCAN+U", "program": "dft", "energy_above_hull_meV_per_atom": 0}, "notes_on_the_results": {"notes": ["By their coarse meshes of k-points, the list's energies can be several meV off.", "Spins are opposed in 1/3 of the Fe–Fe pairs at 3.04 Å.", "This is the lowest state found from 11 collinear starts. The list's distances and energies, per Fe, are from rougher runs with fewer k-points, on the structure relaxed from parallel spins. With the two compared states relaxed and with the full k-points, this state lies 11.6 meV per Fe below parallel spins. The list leaves out further states, from −6.2 up.", "In its magnetic order, a distortion strains the crystal by up to 0.2%, which is averaged out in the structure that is given."]}}